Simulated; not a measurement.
{"formula": "Ti8Ga2C3N3", "space_group": "P-3m1", "property": "orbital make-up of the electronic states", "method": {"name": "r²SCAN, with Löwdin's projections of the states", "program": "our DFT code", "known_error": "In our tests on 61 crystals, our DFT code and VASP agreed within 0.05 eV on a centre and 1 point on a share nine times in ten, but another choice of orbitals often changes a share by 10 to 60% of itself, and typically moves a centre by 0.1 eV, or by 0.3 for an early metal's d and 0.7 for a metal's p."}, "notes": ["Our DFT code projects the states on free atoms' orbitals, made orthogonal by Löwdin's method, and our own script averages over energy, so counts and shares are approximate.", "A shell's centre is the mean energy of the middle 80% of its filled states, over all its element's atoms, and its marks are the means around their 10% and 90% points. Its count includes its share of the bonds, so a formally empty shell has one too.", "What a shell has below the lowest energy that is counted, as in the 2s bands of N, O and F, is left out, so its count can be short.", "Energies are from the Fermi level, and states are counted down to −12 eV, or −17 for Ga 4s. A shell may have gaps between its marks, so its centre is a mean and needn't be a level. Weight in a distant band can pull a mark far out, and the centre too.", "Densities of states are of both spins, and are converged to about 5%, except beside narrow peaks and in dips. Those at the Fermi level are averaged over about 0.1 eV, so beside a steep edge they take in its tail.", "The rest of the states lies in shells that aren't named, such as most elements' outer s, or in no orbital, as between the atoms. Most metals' empty p shells aren't projected on, so their neighbours' counts and shares take in part of that weight."], "values": {"filled_shells": {"Ti 3d": {"electrons_per_atom": 2.7, "centre_eV": -3.04, "lower_mark_eV": -6.9, "upper_mark_eV": -0.5}, "Ga 4s": {"electrons_per_atom": 1.2, "centre_eV": -6.1, "lower_mark_eV": -8.9, "upper_mark_eV": -2.7}, "Ga 4p": {"electrons_per_atom": 2.3, "centre_eV": -2.73, "lower_mark_eV": -7.2, "upper_mark_eV": -1.0}, "C 2p": {"electrons_per_atom": 3.3, "centre_eV": -3.35, "lower_mark_eV": -5.0, "upper_mark_eV": -1.9}, "N 2p": {"electrons_per_atom": 4.2, "centre_eV": -5.52, "lower_mark_eV": -7.0, "upper_mark_eV": -4.0}}, "states_at_the_fermi_level_per_eV_per_atom": 0.34, "mean_states_per_eV_per_atom_in_ranges_from_the_fermi_level": {"−1.5 to 0 eV": 0.36, "−0.3 to 0 eV": 0.3, "0 to 0.3 eV": 0.31, "0 to 1.5 eV": 0.49}, "shares_at_the_fermi_level_percent": {"Ti 3d": 87, "Ga 4p": 5, "N 2p": 3, "C 2p": 2, "Ga 4s": 1, "the rest": 3}, "states_at_the_fermi_level_per_eV_per_atom_of_its_element": {"Ti 3d": 0.58, "Ga 4s": 0.018, "Ga 4p": 0.14, "C 2p": 0.03, "N 2p": 0.053}}, "structure": {"cell": {"a": 3.042, "c": 23.049}, "sites": [["Ti", "2c", 0, 0, 0.1571], ["Ti", "2c", 0, 0, 0.3463], ["Ti", "2d", "1/3", "2/3", 0.0523], ["Ti", "2d", "1/3", "2/3", 0.4463], ["Ga", "2d", "1/3", "2/3", 0.2526], ["C", "1a", 0, 0, 0], ["C", "2d", "1/3", "2/3", 0.8891], ["N", "1b", 0, 0, 0.5], ["N", "2d", "1/3", "2/3", 0.6057]], "relaxed_in": "r²SCAN", "starting_structure": "a calculated one from the Open Quantum Materials Database"}, "ground_state": {"method": "r²SCAN", "program": "our DFT code", "energy_above_hull_meV_per_atom": 15, "magnetic_order": "none"}, "notes_on_the_results": {"notes": ["Within 1.5 eV of the Fermi level the density of states, per eV and atom and averaged over about 0.1 eV, is highest (0.86) at the upper end of that range. Within 1.5 eV of the Fermi level it is lowest (0.27) at +0.25 eV."]}, "run_times": {"this_property": ["Our DFT code, r²SCAN single point with density of states (16 atoms, 507 k-points, 1,875-point k-mesh for the density of states): 24 s on 16 vCPUs (AMD EPYC)."]}}